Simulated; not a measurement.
{"formula": "Fe4OF6", "space_group": "P-1", "property": "band gap", "method": {"name": "HSE06, without phonons or spin–orbit coupling", "program": "dft", "known_error": "In our tests on 44 magnetic insulators of 3d metals, HSE06 missed the measured gap, mostly an edge of absorption, by 0.7 eV on average, and was usually too wide."}, "notes": ["Excitations within a partly filled d shell can absorb light far below this gap.", "Coordinates of k are in the reciprocal axes of the conventional cell.", "The remaining notes are on the crystal's structure and ground state.", "r²SCAN+U can choose the wrong magnetic order, or give one to a crystal that really has none."], "caution": "The crystal's structure or ground state is in some doubt; see the notes after the results.", "structure": {"cell": {"a": 5.096, "b": 7.056, "c": 7.065, "alpha": 91.41, "beta": 90.26, "gamma": 90.51}, "sites": [["Fe", "2i", 0.0309, 0.2468, 0.0285], ["Fe", "2i", 0.0576, 0.2464, 0.5099], ["Fe", "2i", 0.4414, 0.9888, 0.2551], ["Fe", "2i", 0.4683, 0.4755, 0.2567], ["O", "2i", 0.2543, 0.2462, 0.2526], ["F", "2i", 0.1262, 0.7838, 0.2272], ["F", "2i", 0.2443, 0.5589, 0.5224], ["F", "2i", 0.2482, 0.5289, 0.9599], ["F", "2i", 0.2499, 0.9523, 0.536], ["F", "2i", 0.2553, 0.9796, 0.9396], ["F", "2i", 0.3788, 0.2658, 0.6959]], "relaxed_in": "r²SCAN+U (U = 2.5 eV on Fe)", "starting_structure": "a calculated one from the Materials Project"}, "values": {"band_gap_eV": 3.1, "gap_type": "indirect, but nearly direct", "valence_top_at": "zone-boundary point k = (0.5, 0, −0.5)", "conduction_bottom_at": "Γ", "least_direct_gap_eV": 3.13, "least_direct_gap_at": "Γ", "sizes_of_the_largest_moments_within_atomic_spheres_μB": {"Fe": 3.5}}, "ground_state": {"method": "r²SCAN+U", "program": "dft", "energy_above_hull_meV_per_atom": 37, "band_gap_eV": 2.4, "magnetic_order": "antiferromagnetic"}, "notes_on_the_results": {"notes": ["The remaining notes are on the crystal's structure and ground state.", "The crystal's relaxation began in space group P1 with 22 atoms in the primitive cell, and ended within 0.03 Å of the higher symmetry of space group P-1.", "The lowest calculated mixture of competing phases rests on the fitted energy of Fe, with which that metal's compounds are usually off by 0.1 eV for each of its atoms, and seldom by over 0.3. Alloys and other metal-rich compounds of Fe are left out in r²SCAN+U, and one of them might lower the mixture."]}, "run_times": {"this_property": ["HSE06 single point with band energies (22 atoms, 36 k-points, bands at 7 k-points, spin-polarised): 98 s on 16 vCPUs (AMD EPYC)."]}}